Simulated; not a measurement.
{"formula": "HgZnTe2", "space_group": "Pmn2_1", "property": "second-order optical susceptibility", "method": {"name": "r²SCAN perturbation theory to third order, for the electrons at low frequency with the ions held, on the structure from r²SCAN+rVV10", "program": "The DFT code, with our own scripts for the figures over directions", "known_error": "The error of these figures isn't known, since our tests against measurement counted no such run."}, "notes": ["The response has local fields but no excitons, and keeps r²SCAN's own gap, which is about 0.5 eV on its k-mesh, though a mesh can miss the band edges.", "If spin–orbit coupling, which this response leaves out, makes the real gap narrower than r²SCAN's is without it, the electrons' response is probably larger, and if it closes or inverts the gap these values don't hold.", "The remaining notes are on the crystal's structure and ground state.", "The ground state's two gaps alone don't show whether spin–orbit coupling has inverted the bands.", "With spin–orbit coupling a gap in r²SCAN+rVV10 is usually too narrow, unless the bands are inverted, so it needn't be nearer the real one than the gap without."], "caution": "Some of these results are doubtful; see the notes after them.", "structure": {"cell": {"a": 4.429, "b": 7.731, "c": 7.295}, "sites": [["Hg", "2a", 0, 0.0959, 0], ["Zn", "2a", 0, 0.421, 0.4995], ["Te", "2a", 0, 0.0993, 0.6144], ["Te", "2a", 0, 0.4362, 0.1357]], "relaxed_in": "r²SCAN+rVV10", "starting_structure": "a calculated one from the Alexandria database"}, "values": {"powder_d_pm_per_V": null, "largest_d_with_pump_and_harmonic_polarised_alike_pm_per_V": null}, "ground_state": {"method": "r²SCAN+rVV10", "program": "dft", "energy_above_hull_meV_per_atom": 18, "magnetic_order": "none"}, "notes_on_the_results": {"notes": ["This run failed a check, so its figures are only in these notes, as calculated, and aren't given as values. In r²SCAN+rVV10 the least direct gap is only 0.48 eV, under our limit of 0.7 eV, below which a response of third order depends strongly on the gap, and may not be converged.", "d = χ⁽²⁾/2 in pm/V, with x, y and z along a, b and c: d₃₃ = −184, d₃₁ = +75.3, d₃₂ = +65.8, and symmetry gives the rest.", "Kurtz and Perry's root mean square over orientations, as for a powder, is 87.8 pm/V. With the pump and its harmonic polarised alike, d reaches 184 pm/V, along c.", "The electrons' refractive index at low frequency is 3.180 for light polarised along a, 3.170 along b and 3.087 along c. Miller's ratio, the powder's d over the cube of the mean susceptibility of 8.90, is 0.125 pm/V. The run bounds its own numerical error at 0.22 pm/V in an entry of d.", "The remaining notes are on the crystal's structure and ground state.", "Another structure of this formula, one built by analogy in space group I-42d, lies 16 meV per atom below the crystal.", "In r²SCAN+rVV10, a gap as narrow as this crystal's is often half the real one, or less."]}, "run_times": {"this_property": ["r²SCAN DFPT Raman tensors and χ⁽²⁾ with their ground state (8 atoms, 60 k-points, 1,152-point k-mesh for the density and further k-points of its own for the field's response): 20 min on 16 vCPUs (Intel Xeon)."]}}